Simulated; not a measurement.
{"formula": "Ca3PuN4", "space_group": "P2/c", "property": "band gap", "method": {"name": "HSE06, without phonons or spin–orbit coupling", "program": "dft", "known_error": "We have no test on such magnets, and in our tests on four magnetic dioxides of actinides HSE06 missed the measured gap by 0.3 eV on average."}, "notes": ["Whether the gap is direct is judged in the zone of the magnetic cell, which is twice as large as the crystal's primitive cell and folds its bands.", "Spin–orbit coupling, which is left out, splits a partly filled f shell, and may change this gap markedly.", "The remaining notes are on the crystal's structure and ground state.", "A partly filled 5f shell has several states in r²SCAN, and a calculation can end in one that is up to 0.1 eV per atom above the lowest, with another gap and another ranking of the magnetic orders.", "r²SCAN puts the filled 5f levels of plutonium too high and the empty ones too low, so the real gap may be much wider than r²SCAN's.", "r²SCAN can choose the wrong magnetic order, or give one to a crystal that really has none."], "caution": "The crystal's structure or ground state is in some doubt; see the notes after the results.", "structure": {"cell": {"a": 6.047, "b": 6.831, "c": 6.066, "beta": 111.22}, "sites": [["Ca", "2e", 0, 0.1235, 0.25], ["Ca", "2e", 0, 0.6237, 0.25], ["Ca", "2f", 0.5, 0.8752, 0.25], ["Pu", "2f", 0.5, 0.3739, 0.25], ["N", "4g", 0.2688, 0.1558, 0.0371], ["N", "4g", 0.2904, 0.4022, 0.5127]], "relaxed_in": "r²SCAN", "starting_structure": "a calculated one from the Alexandria database"}, "values": {"band_gap_eV": 1.77, "gap_type": "indirect, but nearly direct", "least_direct_gap_eV": 1.79, "band_gap_with_spin_orbit_eV": null}, "ground_state": {"method": "r²SCAN", "program": "dft", "energy_above_hull_meV_per_atom": 6, "band_gap_eV": 0.76, "band_gap_with_spin_orbit_eV": 0.68, "magnetic_order": "antiferromagnetic"}, "notes_on_the_results": {"notes": ["HSE06 with spin–orbit coupling isn't set up here for magnets. The change that the coupling makes in r²SCAN would leave a gap of 1.69 eV, but what it does to this partly filled shell there needn't hold in HSE06.", "The remaining notes are on the crystal's structure and ground state.", "The crystal lies 6 meV per atom above another structure of this formula, one built by analogy with a form of Ca₃UN₄, in space group I4/mmm.", "The ground state's moments on plutonium are the spins alone, without the orbital moments that spin–orbit coupling brings. The real moments on plutonium, and their order, may be quite different, or they may vanish."]}, "run_times": {"this_property": ["HSE06 single point with band energies (32 atoms, 16 k-points, bands at 6 k-points, spin-polarised): 20 min on 16 vCPUs (Intel Xeon).", "PBEsol+U single point, 8 runs (32 atoms, 8 k-points, spin-polarised): 35 s to 8.0 min each on 4 vCPUs (Intel Xeon), summing to 26 min.", "PBEsol+U search for the lowest filling of the orbitals (32 atoms, 8 k-points, spin-polarised, light settings): 3.6 min on 4 vCPUs (Intel Xeon).", "HSE06 single point, with its SCF unconverged, 2 runs (32 atoms, 16 k-points, spin-polarised): 6.3 to 11 min each on 16 vCPUs (Intel Xeon).", "Together these used 12 vCPU-hours."]}}